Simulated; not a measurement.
{"material": "amorphous BaHfO₃ on Ge", "family": "amorphous insulators on silicon, germanium and other cubic channels", "design": {"channel": "Ge", "host": "Ba", "guest": "Hf", "share": 0.5, "nitrogen": 0}, "what": "one cell of amorphous BaHfO₃", "formula": "Ba19Hf19O57", "method": "Quenched from the melt with the learned potential PET-MAD, which also gave the vibrations, and relaxed with its cell in r²SCAN (our DFT code). The gap with vibrations is from one snapshot, so its difference from the gap at rest is noisy. A gap is at Γ. It passes over one filled level for every 20 anions, and up to as many empty ones that are spread over fewer than ten atoms. The optical permittivity is from r²SCAN in VASP.", "check_against_measurements": {"summary": "This method failed its check, against internal photoemission from one group on 12 channels and photoemission from seven groups on silicon. Between channels, a change in the insulator's conduction edge over the channel's valence edge was 0.68 eV off (root mean square), where 0.5 was allowed and predicting no change gives 0.70. A change of insulator was 0.69 eV off for electrons, against 0.64, and 0.87 for holes, against 0.92. Without silica, both were about twice as far off as predicting no change. Against internal photoemission, the conduction edges of insulators other than silica lay 0.5 eV too low on silicon, on average, and 0.5 eV too high on germanium. Barriers for holes were 0.7 eV too high on average, and Al₂O₃'s and HfO₂'s on silicon 0.9 to 2.3 eV too high. Nine of the alloy channels weren't compared, SiGe among them. The channel's gap, which the barrier for electrons subtracts, is unchecked, as are the density, the permittivity and the bonds.", "properties": {}}, "caveats": ["By our own rule, a cell is partly crystallised if its cations' strongest Bragg peak is over half a perfect crystal's. Glassy ones have 0.15 to 0.4 of it, and some lie between.", "The hybrid's gaps of these glasses can miss those of real films by about 2 eV either way. Silica's is 9.9 eV against a measured 8.9 (Afanas'ev and Stesmans, 2000)."], "quench_ps": 13.8, "partly_crystallised": false, "density_g_cm3": 6.692, "optical_permittivity_zz": 3.447, "gap_ev": {"r2scan": 3.708, "hse06": 4.659, "dielectric_dependent_pbe0": 5.75, "dielectric_dependent_pbe0_with_vibrations": 5.624}, "cations": {"Ba": {"anions_around": 5.947, "median_bond_angstrom": 2.711}, "Hf": {"anions_around": 5.526, "median_bond_angstrom": 2.072}}, "largest_force_left_ev_angstrom": 0.021, "structure_from_learned_potential": {"lattice_angstrom": [[11.965, 0.0, 0.0], [0.0, 11.965, 0.0], [0.0, 0.0, 11.965]], "sites_fractional": [["O", 0.2755, 0.7011, 0.5211], ["Hf", 0.1716, 0.7152, 0.1752], ["Hf", 0.6589, 0.1092, 0.7612], ["O", 0.4141, 0.8691, 0.4267], ["Ba", 0.5683, 0.7308, 0.8571], ["Ba", 0.3207, 0.3581, 0.249], ["O", 0.3406, 0.7081, 0.2306], ["O", 0.2441, 0.7643, 0.0297], ["O", 0.7351, 0.5608, 0.5155], ["O", 0.2691, 0.2256, 0.6469], ["Ba", 0.779, 0.9314, 0.011], ["O", 0.5325, 0.3738, 0.4169], ["Hf", 0.9087, 0.7253, 0.1947], ["O", 0.909, 0.8839, 0.8272], ["Hf", 0.0409, 0.4701, 0.1332], ["Ba", 0.2806, 0.5802, 0.9141], ["Ba", 0.9884, 0.0838, 0.782], ["O", 0.8819, 0.1405, 0.0601], ["Ba", 0.6169, 0.907, 0.3514], ["O", 0.0803, 0.3256, 0.2099], ["Hf", 0.8526, 0.4912, 0.3875], ["Ba", 0.595, 0.6488, 0.157], ["O", 0.1818, 0.5447, 0.2041], ["O", 0.9247, 0.5395, 0.2464], ["O", 0.3987, 0.7218, 0.7287], ["O", 0.9443, 0.1287, 0.3063], ["O", 0.4247, 0.9723, 0.2303], ["O", 0.918, 0.8257, 0.5797], ["Hf", 0.576, 0.5288, 0.4532], ["O", 0.9465, 0.8823, 0.1571], ["Ba", 0.1314, 0.8119, 0.6346], ["O", 0.788, 0.7146, 0.0775], ["O", 0.1902, 0.004, 0.7007], ["O", 0.5057, 0.8306, 0.0469], ["O", 0.3989, 0.5517, 0.4484], ["O", 0.1854, 0.9421, 0.4713], ["O", 0.4834, 0.2253, 0.2446], ["O", 0.9386, 0.6011, 0.4824], ["Hf", 0.5356, 0.4078, 0.0019], ["Hf", 0.3545, 0.8791, 0.0989], ["Ba", 0.9212, 0.6723, 0.8937], ["Ba", 0.4645, 0.2599, 0.5791], ["O", 0.1853, 0.349, 0.4226], ["O", 0.8781, 0.2701, 0.8359], ["O", 0.6818, 0.3912, 0.9255], ["Hf", 0.375, 0.5969, 0.6235], ["O", 0.7139, 0.0157, 0.1982], ["Ba", 0.8263, 0.1928, 0.5231], ["Hf", 0.805, 0.1469, 0.2147], ["O", 0.1905, 0.1227, 0.3118], ["O", 0.2669, 0.5092, 0.7011], ["O", 0.0577, 0.1625, 0.525], ["O", 0.2141, 0.8925, 0.2227], ["O", 0.9392, 0.3565, 0.4265], ["O", 0.4977, 0.0985, 0.7302], ["Hf", 0.0737, 0.2446, 0.3603], ["Ba", 0.7402, 0.4557, 0.7236], ["O", 0.4875, 0.5549, 0.9547], ["O", 0.3094, 0.0144, 0.0193], ["O", 0.0291, 0.6549, 0.0877], ["Ba", 0.4532, 0.9154, 0.6352], ["O", 0.1112, 0.2545, 0.8357], ["O", 0.9741, 0.4877, 0.7785], ["O", 0.6873, 0.1406, 0.9209], ["Hf", 0.8105, 0.7194, 0.505], ["Ba", 0.5173, 0.1065, 0.0804], ["Hf", 0.7895, 0.8703, 0.7065], ["O", 0.532, 0.4397, 0.1635], ["Hf", 0.6093, 0.3233, 0.2739], ["O", 0.6733, 0.2484, 0.6673], ["O", 0.7638, 0.7063, 0.7487], ["O", 0.6931, 0.8335, 0.553], ["Hf", 0.3871, 0.7119, 0.386], ["O", 0.8124, 0.755, 0.3425], ["Ba", 0.3087, 0.1614, 0.8496], ["O", 0.3595, 0.0827, 0.4831], ["Hf", 0.79, 0.2677, 0.9788], ["O", 0.7033, 0.2667, 0.1319], ["O", 0.4259, 0.294, 0.9755], ["O", 0.5539, 0.682, 0.3705], ["O", 0.7195, 0.2151, 0.3466], ["Hf", 0.0106, 0.373, 0.8875], ["Ba", 0.1206, 0.3697, 0.6331], ["Hf", 0.2088, 0.0954, 0.5648], ["Ba", 0.1332, 0.5617, 0.4156], ["O", 0.9146, 0.3889, 0.0301], ["Ba", 0.9986, 0.9263, 0.3765], ["O", 0.1219, 0.4568, 0.9859], ["O", 0.6963, 0.4775, 0.322], ["O", 0.0594, 0.733, 0.2988], ["O", 0.7992, 0.046, 0.6771], ["Ba", 0.0977, 0.0518, 0.1192], ["O", 0.6517, 0.9268, 0.7897], ["Hf", 0.304, 0.9902, 0.3484], ["O", 0.5309, 0.5232, 0.6202]]}, "structure_after_r2scan": {"lattice_angstrom": [[11.836, 0.153, -0.136], [0.153, 11.865, 0.021], [-0.136, 0.021, 12.218]], "sites_fractional": [["O", 0.2836, 0.7088, 0.5229], ["Hf", 0.1694, 0.7155, 0.1776], ["Hf", 0.6631, 0.1102, 0.7602], ["O", 0.4209, 0.872, 0.424], ["Ba", 0.5701, 0.7357, 0.868], ["Ba", 0.3202, 0.3615, 0.2646], ["O", 0.3421, 0.71, 0.2339], ["O", 0.2379, 0.7639, 0.034], ["O", 0.7342, 0.5618, 0.5115], ["O", 0.2664, 0.2256, 0.6483], ["Ba", 0.7869, 0.9331, 0.0051], ["O", 0.525, 0.366, 0.4086], ["Hf", 0.9035, 0.7276, 0.1962], ["O", 0.9194, 0.877, 0.8214], ["Hf", 0.0398, 0.4714, 0.1359], ["Ba", 0.2746, 0.5847, 0.9076], ["Ba", 0.9932, 0.081, 0.785], ["O", 0.8844, 0.1383, 0.0608], ["Ba", 0.6163, 0.9189, 0.3431], ["O", 0.0801, 0.3263, 0.2151], ["Hf", 0.8512, 0.4914, 0.3864], ["Ba", 0.5878, 0.6493, 0.1594], ["O", 0.1818, 0.5443, 0.2104], ["O", 0.9204, 0.5393, 0.2477], ["O", 0.4071, 0.7175, 0.7282], ["O", 0.9445, 0.1291, 0.3035], ["O", 0.422, 0.974, 0.23], ["O", 0.9175, 0.8211, 0.5792], ["Hf", 0.5742, 0.5206, 0.4499], ["O", 0.9449, 0.8824, 0.1576], ["Ba", 0.1346, 0.8118, 0.6385], ["O", 0.7822, 0.7179, 0.0798], ["O", 0.1927, 0.0036, 0.6987], ["O", 0.4991, 0.8325, 0.0497], ["O", 0.397, 0.5509, 0.4464], ["O", 0.1906, 0.9432, 0.4715], ["O", 0.4804, 0.2224, 0.232], ["O", 0.9391, 0.6001, 0.4804], ["Hf", 0.5345, 0.4089, 0.0018], ["Hf", 0.3478, 0.881, 0.1028], ["Ba", 0.9243, 0.6698, 0.899], ["Ba", 0.4617, 0.2669, 0.5827], ["O", 0.181, 0.3499, 0.4291], ["O", 0.8809, 0.2716, 0.842], ["O", 0.6822, 0.3971, 0.9268], ["Hf", 0.3786, 0.5968, 0.6217], ["O", 0.7121, 0.0126, 0.1846], ["Ba", 0.8224, 0.1854, 0.5189], ["Hf", 0.8035, 0.1421, 0.2097], ["O", 0.1907, 0.127, 0.3137], ["O", 0.262, 0.5173, 0.6917], ["O", 0.0569, 0.1617, 0.5232], ["O", 0.2108, 0.8955, 0.2259], ["O", 0.9322, 0.3519, 0.4267], ["O", 0.5012, 0.0989, 0.7243], ["Hf", 0.0705, 0.2466, 0.363], ["Ba", 0.7396, 0.457, 0.7244], ["O", 0.4803, 0.5576, 0.9565], ["O", 0.3011, 0.0166, 0.0213], ["O", 0.0244, 0.654, 0.0932], ["Ba", 0.4684, 0.9105, 0.629], ["O", 0.1162, 0.2539, 0.8397], ["O", 0.9779, 0.4877, 0.784], ["O", 0.6903, 0.1434, 0.9178], ["Hf", 0.8083, 0.7213, 0.4995], ["Ba", 0.5153, 0.1026, 0.0736], ["Hf", 0.7928, 0.8652, 0.7063], ["O", 0.5303, 0.4387, 0.1612], ["Hf", 0.606, 0.3164, 0.2703], ["O", 0.6765, 0.2492, 0.6655], ["O", 0.762, 0.7051, 0.7579], ["O", 0.6903, 0.8348, 0.555], ["Hf", 0.3902, 0.7146, 0.3869], ["O", 0.8095, 0.7627, 0.3416], ["Ba", 0.3135, 0.1549, 0.8448], ["O", 0.3615, 0.0878, 0.4819], ["Hf", 0.7922, 0.2702, 0.9799], ["O", 0.7058, 0.2686, 0.1318], ["O", 0.4313, 0.2933, 0.9647], ["O", 0.5556, 0.6776, 0.3718], ["O", 0.711, 0.1948, 0.3415], ["Hf", 0.0147, 0.3725, 0.8932], ["Ba", 0.1135, 0.3707, 0.6349], ["Hf", 0.211, 0.0946, 0.5647], ["Ba", 0.1368, 0.5664, 0.4195], ["O", 0.9168, 0.3897, 0.0322], ["Ba", 0.0035, 0.9256, 0.3732], ["O", 0.1233, 0.4591, 0.9925], ["O", 0.6933, 0.4676, 0.3254], ["O", 0.059, 0.7322, 0.2997], ["O", 0.8033, 0.0436, 0.6789], ["Ba", 0.0976, 0.0665, 0.1225], ["O", 0.6573, 0.9278, 0.7905], ["Hf", 0.305, 0.9939, 0.3499], ["O", 0.5321, 0.5095, 0.6139]]}, "run_times": ["r²SCAN and HSE06 on the channel's crystal in our DFT code (8 atoms): 44 s on 16 vCPUs (Intel Xeon).", "melt, quench and vibrations of the glass with PET-MAD, 6 runs (95 atoms): 847 to 1,868 s each on 4 vCPUs (AMD EPYC, Intel Xeon).", "r²SCAN relaxation of the glass in our DFT code, 6 runs (95 atoms): 130 to 1,600 s each on 16 vCPUs (AMD EPYC, Intel Xeon).", "levels of the glass in our DFT code, once with HSE06 and twice with dielectric-dependent PBE0, 6 runs (95 atoms): 449 to 1,434 s each on 16 vCPUs (AMD EPYC, Intel Xeon).", "melt and quench of the insulator on the channel with PET-MAD, 10 runs (219 atoms): 975 to 1,292 s each on 16 vCPUs (AMD EPYC).", "r²SCAN relaxation of the stack in our DFT code, 10 runs (219 atoms): 273 to 597 s each on 16 vCPUs (AMD EPYC)."]}